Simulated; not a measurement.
{"series": "A film of a wurtzite-type crystal (0001), 8 cation planes thick, at the polar bulk's lattice, between N-ended HfN(111) electrodes", "what_changes": "the film", "about": "These values are gathered from the members' own records, and the series may have further members that aren't given here. A pair of members is compared in the methods that have both. The methods disagree on it if two put it in opposite orders, each by more than any stated margin, and it's otherwise too close to tell if one is within that margin. Signs are counted likewise. A percentage is null where the mean size is within the margin. Agreement between methods doesn't show that they're right.", "quantities": [{"quantity": "the electron barrier at the top electrode, with the polarisation pointing towards it, with HSE06's band edges, in eV", "methods_and_checks": ["Each is a shorted, periodic stack at 0 K, relaxed in r²SCAN+rVV10 in VASP from one domain, with interfaces that the learned potential PET-MAD proposed. The other methods are single points on that structure. The electrodes are strained onto the film, by amounts and in cells that can differ between members. An alloy is one ordered arrangement. A stack with an electrode of pure Fe, Co or Ni has collinear spin, and any other has no spin, even if it's magnetic. A barrier is the distance from the Fermi level to the film's band edge, extrapolated to its outermost cations along the straight line of the electrostatic potential at its middle's atoms, whose slope is the field. In a polar (001) fluorite that line is fitted with a tail from each face, which falls to 31% a plane, so its field is the one that the middle would have without the faces' distortions. The values with HSE06's edges are r²SCAN+rVV10's, moved by HSE06's shift of the edge in the film's bulk, so for one bulk their changes are r²SCAN+rVV10's own. These ideal interfaces miss our marks against measured ones, which are rough, oxidised and full of defects. Our 52 barriers with HSE06's edges are a mean of 0.6 eV (28%) off, counting three that we couldn't calculate as wholly wrong, and their changes between electrodes 0.47 eV (94%), with 71% of signs right. In GaN the Fermi level always came out too near the valence band, by up to 1.2 eV. In our own tests, HSE06 in the whole stack differed from its edges alone by a mean of 0.15 eV, and by up to 0.7 (25%). An electrode twice as thick moved two stacks' barriers by up to 0.07 eV (3%), and Quantum ESPRESSO matched VASP's PBEsol barriers to a mean of 0.01 eV (under 1%). Faces of nearly the same energy can have very different barriers, and the search can miss a lower one. Between HfO₂, Hf₀.₅Zr₀.₅O₂ and ZrO₂ on one electrode, beyond the usual shift between those films, 30% of the barriers differed by over 0.25 eV (14% of their mean), and the worst by 2.5 eV, which can reverse the change on switching. So such a difference may come from the face that was found, and not from the film or electrode."]}, {"quantity": "the electron barrier at the top electrode, with the polarisation pointing towards it, in eV", "methods_and_checks": ["Each is a shorted, periodic stack at 0 K, relaxed in r²SCAN+rVV10 in VASP from one domain, with interfaces that the learned potential PET-MAD proposed. The other methods are single points on that structure. The electrodes are strained onto the film, by amounts and in cells that can differ between members. An alloy is one ordered arrangement. A stack with an electrode of pure Fe, Co or Ni has collinear spin, and any other has no spin, even if it's magnetic. A barrier is the distance from the Fermi level to the film's band edge, extrapolated to its outermost cations along the straight line of the electrostatic potential at its middle's atoms, whose slope is the field. In a polar (001) fluorite that line is fitted with a tail from each face, which falls to 31% a plane, so its field is the one that the middle would have without the faces' distortions. These ideal interfaces miss our marks against measured ones, which are rough, oxidised and full of defects. Our 52 barriers with HSE06's edges are a mean of 0.6 eV (28%) off, counting three that we couldn't calculate as wholly wrong, and their changes between electrodes 0.47 eV (94%), with 71% of signs right. In GaN the Fermi level always came out too near the valence band, by up to 1.2 eV. In our own tests, HSE06 in the whole stack differed from its edges alone by a mean of 0.15 eV, and by up to 0.7 (25%). An electrode twice as thick moved two stacks' barriers by up to 0.07 eV (3%), and Quantum ESPRESSO matched VASP's PBEsol barriers to a mean of 0.01 eV (under 1%). Faces of nearly the same energy can have very different barriers, and the search can miss a lower one. Between HfO₂, Hf₀.₅Zr₀.₅O₂ and ZrO₂ on one electrode, beyond the usual shift between those films, 30% of the barriers differed by over 0.25 eV (14% of their mean), and the worst by 2.5 eV, which can reverse the change on switching. So such a difference may come from the face that was found, and not from the film or electrode."]}, {"quantity": "the electron barrier at the top electrode, with the polarisation pointing away from it, with HSE06's band edges, in eV", "methods_and_checks": ["Each is a shorted, periodic stack at 0 K, relaxed in r²SCAN+rVV10 in VASP from one domain, with interfaces that the learned potential PET-MAD proposed. The other methods are single points on that structure. The electrodes are strained onto the film, by amounts and in cells that can differ between members. An alloy is one ordered arrangement. A stack with an electrode of pure Fe, Co or Ni has collinear spin, and any other has no spin, even if it's magnetic. A barrier is the distance from the Fermi level to the film's band edge, extrapolated to its outermost cations along the straight line of the electrostatic potential at its middle's atoms, whose slope is the field. In a polar (001) fluorite that line is fitted with a tail from each face, which falls to 31% a plane, so its field is the one that the middle would have without the faces' distortions. The values with HSE06's edges are r²SCAN+rVV10's, moved by HSE06's shift of the edge in the film's bulk, so for one bulk their changes are r²SCAN+rVV10's own. These ideal interfaces miss our marks against measured ones, which are rough, oxidised and full of defects. Our 52 barriers with HSE06's edges are a mean of 0.6 eV (28%) off, counting three that we couldn't calculate as wholly wrong, and their changes between electrodes 0.47 eV (94%), with 71% of signs right. In GaN the Fermi level always came out too near the valence band, by up to 1.2 eV. In our own tests, HSE06 in the whole stack differed from its edges alone by a mean of 0.15 eV, and by up to 0.7 (25%). An electrode twice as thick moved two stacks' barriers by up to 0.07 eV (3%), and Quantum ESPRESSO matched VASP's PBEsol barriers to a mean of 0.01 eV (under 1%). Faces of nearly the same energy can have very different barriers, and the search can miss a lower one. Between HfO₂, Hf₀.₅Zr₀.₅O₂ and ZrO₂ on one electrode, beyond the usual shift between those films, 30% of the barriers differed by over 0.25 eV (14% of their mean), and the worst by 2.5 eV, which can reverse the change on switching. So such a difference may come from the face that was found, and not from the film or electrode."]}, {"quantity": "the electron barrier at the top electrode, with the polarisation pointing away from it, in eV", "methods_and_checks": ["Each is a shorted, periodic stack at 0 K, relaxed in r²SCAN+rVV10 in VASP from one domain, with interfaces that the learned potential PET-MAD proposed. The other methods are single points on that structure. The electrodes are strained onto the film, by amounts and in cells that can differ between members. An alloy is one ordered arrangement. A stack with an electrode of pure Fe, Co or Ni has collinear spin, and any other has no spin, even if it's magnetic. A barrier is the distance from the Fermi level to the film's band edge, extrapolated to its outermost cations along the straight line of the electrostatic potential at its middle's atoms, whose slope is the field. In a polar (001) fluorite that line is fitted with a tail from each face, which falls to 31% a plane, so its field is the one that the middle would have without the faces' distortions. These ideal interfaces miss our marks against measured ones, which are rough, oxidised and full of defects. Our 52 barriers with HSE06's edges are a mean of 0.6 eV (28%) off, counting three that we couldn't calculate as wholly wrong, and their changes between electrodes 0.47 eV (94%), with 71% of signs right. In GaN the Fermi level always came out too near the valence band, by up to 1.2 eV. In our own tests, HSE06 in the whole stack differed from its edges alone by a mean of 0.15 eV, and by up to 0.7 (25%). An electrode twice as thick moved two stacks' barriers by up to 0.07 eV (3%), and Quantum ESPRESSO matched VASP's PBEsol barriers to a mean of 0.01 eV (under 1%). Faces of nearly the same energy can have very different barriers, and the search can miss a lower one. Between HfO₂, Hf₀.₅Zr₀.₅O₂ and ZrO₂ on one electrode, beyond the usual shift between those films, 30% of the barriers differed by over 0.25 eV (14% of their mean), and the worst by 2.5 eV, which can reverse the change on switching. So such a difference may come from the face that was found, and not from the film or electrode."]}, {"quantity": "the upward polarisation in the film's middle, as a share of the bulk's at the same strain, after relaxing from the upward state", "methods_and_checks": ["Each is a shorted, periodic stack at 0 K, relaxed in r²SCAN+rVV10 in VASP from one domain, with interfaces that the learned potential PET-MAD proposed. The other methods are single points on that structure. The electrodes are strained onto the film, by amounts and in cells that can differ between members. An alloy is one ordered arrangement. A stack with an electrode of pure Fe, Co or Ni has collinear spin, and any other has no spin, even if it's magnetic. The barriers' changes on switching also miss our mark. Eight are a mean of 0.7 eV (130%) from measured ones, which is worse than guessing no change. SrRuO₃'s screening length on BaTiO₃ is 2.1 and 3.4 times two measured ones. An electrode twice as thick moved two stacks' changes by 0.05 eV (14 and 10%). Faces of nearly the same energy can have very different barriers, and the search can miss a lower one. Between HfO₂, Hf₀.₅Zr₀.₅O₂ and ZrO₂ on one electrode, beyond the usual shift between those films, 30% of the barriers differed by over 0.25 eV (14% of their mean), and the worst by 2.5 eV, which can reverse the change on switching. So such a difference may come from the face that was found, and not from the film or electrode."], "members": [{"member": "AlN", "note": "Its cell has 8 Å², with an electrode strained by up to 3%.", "r²SCAN+rVV10": 1.03}, {"member": "Al₀.₆₇Sc₀.₃₃N", "note": "Its cell has 28 Å², with an electrode strained by up to 2%. It has doubts on a distorted electrode.", "r²SCAN+rVV10": 0.95}, {"member": "Al₀.₇₅Y₀.₂₅N", "note": "Its cell has 37 Å², with an electrode strained by up to 5%. The film is reconstructed at the face that the polarisation points away from, which can move a barrier by several tenths of an eV. It has doubts on a distorted electrode.", "r²SCAN+rVV10": 0.98}, {"member": "GaN", "note": "Its cell has 9 Å², with an electrode strained by up to 0%. It has doubts on a distorted electrode, the k-mesh, carriers that may spill into the film in r²SCAN+rVV10 and a barrier that electrons in the film probably pin.", "r²SCAN+rVV10": 1.01}, {"member": "Ga₀.₆₇Sc₀.₃₃N", "note": "Its cell has 28 Å², with an electrode strained by up to 4%. It has doubts on a distorted electrode.", "r²SCAN+rVV10": 0.94}, {"member": "ZnO", "note": "Its cell has 9 Å², with an electrode strained by up to 1%. It has doubts on a distorted electrode and the k-mesh. ", "r²SCAN+rVV10": 1.03}, {"member": "Zn₀.₆₇Mg₀.₃₃O", "note": "Its cell has 27 Å², with an electrode strained by up to 1%. It has doubts on a distorted electrode and carriers that may spill into the film in r²SCAN+rVV10.", "r²SCAN+rVV10": 0.97}]}, {"quantity": "the top electrode's electron barrier with the polarisation pointing away from it, less that with it pointing towards it, in eV", "methods_and_checks": ["Each is a shorted, periodic stack at 0 K, relaxed in r²SCAN+rVV10 in VASP from one domain, with interfaces that the learned potential PET-MAD proposed. The other methods are single points on that structure. The electrodes are strained onto the film, by amounts and in cells that can differ between members. An alloy is one ordered arrangement. A stack with an electrode of pure Fe, Co or Ni has collinear spin, and any other has no spin, even if it's magnetic. A barrier is the distance from the Fermi level to the film's band edge, extrapolated to its outermost cations along the straight line of the electrostatic potential at its middle's atoms, whose slope is the field. In a polar (001) fluorite that line is fitted with a tail from each face, which falls to 31% a plane, so its field is the one that the middle would have without the faces' distortions. A cubic electrode on a perovskite starts from one registry in both polarities, and otherwise each polarity has its own lowest interfaces. A change in their bonding can outweigh the imperfect screening, and reverse the sign. The barriers' changes on switching also miss our mark. Eight are a mean of 0.7 eV (130%) from measured ones, which is worse than guessing no change. SrRuO₃'s screening length on BaTiO₃ is 2.1 and 3.4 times two measured ones. An electrode twice as thick moved two stacks' changes by 0.05 eV (14 and 10%). Faces of nearly the same energy can have very different barriers, and the search can miss a lower one. Between HfO₂, Hf₀.₅Zr₀.₅O₂ and ZrO₂ on one electrode, beyond the usual shift between those films, 30% of the barriers differed by over 0.25 eV (14% of their mean), and the worst by 2.5 eV, which can reverse the change on switching. So such a difference may come from the face that was found, and not from the film or electrode."]}, {"quantity": "the top electrode's effective screening length, in Å", "methods_and_checks": ["Each is a shorted, periodic stack at 0 K, relaxed in r²SCAN+rVV10 in VASP from one domain, with interfaces that the learned potential PET-MAD proposed. The other methods are single points on that structure. The electrodes are strained onto the film, by amounts and in cells that can differ between members. An alloy is one ordered arrangement. A stack with an electrode of pure Fe, Co or Ni has collinear spin, and any other has no spin, even if it's magnetic. A barrier is the distance from the Fermi level to the film's band edge, extrapolated to its outermost cations along the straight line of the electrostatic potential at its middle's atoms, whose slope is the field. In a polar (001) fluorite that line is fitted with a tail from each face, which falls to 31% a plane, so its field is the one that the middle would have without the faces' distortions. The effective screening length is ε₀ times the barrier's change on switching, over the displacement field's. A cubic electrode on a perovskite starts from one registry in both polarities, and otherwise each polarity has its own lowest interfaces. A change in their bonding can outweigh the imperfect screening, and reverse the sign. The barriers' changes on switching also miss our mark. Eight are a mean of 0.7 eV (130%) from measured ones, which is worse than guessing no change. SrRuO₃'s screening length on BaTiO₃ is 2.1 and 3.4 times two measured ones. An electrode twice as thick moved two stacks' changes by 0.05 eV (14 and 10%). Faces of nearly the same energy can have very different barriers, and the search can miss a lower one. Between HfO₂, Hf₀.₅Zr₀.₅O₂ and ZrO₂ on one electrode, beyond the usual shift between those films, 30% of the barriers differed by over 0.25 eV (14% of their mean), and the worst by 2.5 eV, which can reverse the change on switching. So such a difference may come from the face that was found, and not from the film or electrode."]}, {"quantity": "the field along the polarisation, in MV/cm", "methods_and_checks": ["Each is a shorted, periodic stack at 0 K, relaxed in r²SCAN+rVV10 in VASP from one domain, with interfaces that the learned potential PET-MAD proposed. The other methods are single points on that structure. The electrodes are strained onto the film, by amounts and in cells that can differ between members. An alloy is one ordered arrangement. A stack with an electrode of pure Fe, Co or Ni has collinear spin, and any other has no spin, even if it's magnetic. A barrier is the distance from the Fermi level to the film's band edge, extrapolated to its outermost cations along the straight line of the electrostatic potential at its middle's atoms, whose slope is the field. In a polar (001) fluorite that line is fitted with a tail from each face, which falls to 31% a plane, so its field is the one that the middle would have without the faces' distortions. A cubic electrode on a perovskite starts from one registry in both polarities, and otherwise each polarity has its own lowest interfaces. A change in their bonding can outweigh the imperfect screening, and reverse the sign. The barriers' changes on switching also miss our mark. Eight are a mean of 0.7 eV (130%) from measured ones, which is worse than guessing no change. SrRuO₃'s screening length on BaTiO₃ is 2.1 and 3.4 times two measured ones. An electrode twice as thick moved two stacks' changes by 0.05 eV (14 and 10%). Faces of nearly the same energy can have very different barriers, and the search can miss a lower one. Between HfO₂, Hf₀.₅Zr₀.₅O₂ and ZrO₂ on one electrode, beyond the usual shift between those films, 30% of the barriers differed by over 0.25 eV (14% of their mean), and the worst by 2.5 eV, which can reverse the change on switching. So such a difference may come from the face that was found, and not from the film or electrode."]}, {"quantity": "the electron barrier with the polarisation pointing away from the electrode, where HSE06 was also run in the whole stack, in eV", "methods_and_checks": ["Each is a shorted, periodic stack at 0 K, relaxed in r²SCAN+rVV10 in VASP from one domain, with interfaces that the learned potential PET-MAD proposed. The other methods are single points on that structure. The electrodes are strained onto the film, by amounts and in cells that can differ between members. An alloy is one ordered arrangement. A stack with an electrode of pure Fe, Co or Ni has collinear spin, and any other has no spin, even if it's magnetic. A barrier is the distance from the Fermi level to the film's band edge, extrapolated to its outermost cations along the straight line of the electrostatic potential at its middle's atoms, whose slope is the field. In a polar (001) fluorite that line is fitted with a tail from each face, which falls to 31% a plane, so its field is the one that the middle would have without the faces' distortions. The values with HSE06's edges are r²SCAN+rVV10's, moved by HSE06's shift of the edge in the film's bulk, so for one bulk their changes are r²SCAN+rVV10's own. These ideal interfaces miss our marks against measured ones, which are rough, oxidised and full of defects. Our 52 barriers with HSE06's edges are a mean of 0.6 eV (28%) off, counting three that we couldn't calculate as wholly wrong, and their changes between electrodes 0.47 eV (94%), with 71% of signs right. In GaN the Fermi level always came out too near the valence band, by up to 1.2 eV. In our own tests, HSE06 in the whole stack differed from its edges alone by a mean of 0.15 eV, and by up to 0.7 (25%). An electrode twice as thick moved two stacks' barriers by up to 0.07 eV (3%), and Quantum ESPRESSO matched VASP's PBEsol barriers to a mean of 0.01 eV (under 1%). Faces of nearly the same energy can have very different barriers, and the search can miss a lower one. Between HfO₂, Hf₀.₅Zr₀.₅O₂ and ZrO₂ on one electrode, beyond the usual shift between those films, 30% of the barriers differed by over 0.25 eV (14% of their mean), and the worst by 2.5 eV, which can reverse the change on switching. So such a difference may come from the face that was found, and not from the film or electrode."], "members": [{"member": "AlN", "note": "Its cell has 8 Å², with an electrode strained by up to 3%.", "HSE06's edges on r²SCAN+rVV10's line-up": 1.14, "HSE06 in the whole stack": 1.11}, {"member": "Al₀.₆₇Sc₀.₃₃N", "note": "Its cell has 28 Å², with an electrode strained by up to 2%. It has doubts on a distorted electrode.", "HSE06's edges on r²SCAN+rVV10's line-up": 2.25, "HSE06 in the whole stack": 2.37}], "agreement": {"margin": 0.05, "HSE06 in the whole stack against HSE06's edges on r²SCAN+rVV10's line-up": {"on_each_member's_sign": {"agree": 2, "disagree": 0}, "on_each_pair's_order": {"agree": 1, "disagree": 0}, "mean_difference": 0.045, "mean_absolute_difference_as_percent_of_the_mean_size": 4.4, "mean_absolute_difference_in_changes_between_members_as_percent_of_their_mean_size": 13.5}}}, {"quantity": "the electron barrier with the polarisation pointing towards the electrode, where HSE06 was also run in the whole stack, in eV", "methods_and_checks": ["Each is a shorted, periodic stack at 0 K, relaxed in r²SCAN+rVV10 in VASP from one domain, with interfaces that the learned potential PET-MAD proposed. The other methods are single points on that structure. The electrodes are strained onto the film, by amounts and in cells that can differ between members. An alloy is one ordered arrangement. A stack with an electrode of pure Fe, Co or Ni has collinear spin, and any other has no spin, even if it's magnetic. A barrier is the distance from the Fermi level to the film's band edge, extrapolated to its outermost cations along the straight line of the electrostatic potential at its middle's atoms, whose slope is the field. In a polar (001) fluorite that line is fitted with a tail from each face, which falls to 31% a plane, so its field is the one that the middle would have without the faces' distortions. The values with HSE06's edges are r²SCAN+rVV10's, moved by HSE06's shift of the edge in the film's bulk, so for one bulk their changes are r²SCAN+rVV10's own. These ideal interfaces miss our marks against measured ones, which are rough, oxidised and full of defects. Our 52 barriers with HSE06's edges are a mean of 0.6 eV (28%) off, counting three that we couldn't calculate as wholly wrong, and their changes between electrodes 0.47 eV (94%), with 71% of signs right. In GaN the Fermi level always came out too near the valence band, by up to 1.2 eV. In our own tests, HSE06 in the whole stack differed from its edges alone by a mean of 0.15 eV, and by up to 0.7 (25%). An electrode twice as thick moved two stacks' barriers by up to 0.07 eV (3%), and Quantum ESPRESSO matched VASP's PBEsol barriers to a mean of 0.01 eV (under 1%). Faces of nearly the same energy can have very different barriers, and the search can miss a lower one. Between HfO₂, Hf₀.₅Zr₀.₅O₂ and ZrO₂ on one electrode, beyond the usual shift between those films, 30% of the barriers differed by over 0.25 eV (14% of their mean), and the worst by 2.5 eV, which can reverse the change on switching. So such a difference may come from the face that was found, and not from the film or electrode."], "members": [{"member": "AlN", "note": "Its cell has 8 Å², with an electrode strained by up to 3%.", "HSE06's edges on r²SCAN+rVV10's line-up": 2.79, "HSE06 in the whole stack": 2.79}, {"member": "Al₀.₆₇Sc₀.₃₃N", "note": "Its cell has 28 Å², with an electrode strained by up to 2%. It has doubts on a distorted electrode.", "HSE06's edges on r²SCAN+rVV10's line-up": 1.42, "HSE06 in the whole stack": 1.46}], "agreement": {"margin": 0.05, "HSE06 in the whole stack against HSE06's edges on r²SCAN+rVV10's line-up": {"on_each_member's_sign": {"agree": 2, "disagree": 0}, "on_each_pair's_order": {"agree": 1, "disagree": 0}, "mean_difference": 0.02, "mean_absolute_difference_as_percent_of_the_mean_size": 1.0, "mean_absolute_difference_in_changes_between_members_as_percent_of_their_mean_size": 2.9}}}]}